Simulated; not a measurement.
{"formula": "Rb2NaScBr6", "space_group": "Fm-3m", "property": "phonon spectrum", "method": {"name": "harmonic phonons by finite displacements in r²SCAN+rVV10", "program": "Our DFT code for the forces and phonopy 4.13 for the interpolation, with our own scripts for the force constants and sums", "known_error": "In our tests of r²SCAN, 11 of 136 crystals with a measured structure had an imaginary mode, and in 7 crystals whose lowest mode was at 20i to 73i cm⁻¹, VASP's lay within 9 cm⁻¹ of it."}, "notes": ["The force constants are from frozen waves at 6 distinct wavevectors, on a superlattice that is at least 21 Å across.", "The LO–TO splitting is from Born charges and ε∞ found by perturbation theory in our DFT code with r²SCAN.", "The optical frequencies at Γ are without the shift of the longitudinal modes.", "The zone's boundary is listed only where a wave doubles the cell.", "The dispersion's lines are in the reciprocal axes of the conventional cell, and run from Γ up to the wave that doubles the primitive cell. A point with * is interpolated, which is least sure for the lowest branches, and can make a real mode imaginary. At ζ = 0 the longitudinal modes have their shift for that direction.", "A negative frequency is an imaginary one.", "The remaining notes are on the crystal's structure and ground state.", "The gap of a halide in r²SCAN+rVV10 is typically 25 to 35% too narrow, by our tests."], "caution": "Some of these results are doubtful; see the notes after them.", "structure": {"cell": {"a": 10.878}, "sites": [["Rb", "8c", 0.25, 0.25, 0.25], ["Na", "4a", 0, 0, 0], ["Sc", "4b", 0.5, 0.5, 0.5], ["Br", "24e", 0.2585, 0, 0]], "relaxed_in": "r²SCAN+rVV10", "starting_structure": "a calculated one from the Materials Project"}, "values": {"has_imaginary_modes": true, "most_imaginary_frequency_cm-1": -31, "most_imaginary_at": "Γ", "highest_frequency_cm-1": 290, "optical_frequencies_at_gamma_cm-1": [-31, -31, -31, 40, 40, 40, 40, 40, 40, 51, 51, 51, 89, 89, 89, 92, 92, 92, 145, 145, 194, 196, 196, 196, 254, 254, 254], "highest_longitudinal_frequency_at_gamma_cm-1": 290, "frequencies_at_zone_boundary_cm-1": {"X": [-30, 32, 32, 34, 34, 36, 39, 39, 41, 41, 50, 54, 56, 56, 58, 80, 80, 91, 93, 93, 94, 146, 170, 189, 194, 195, 195, 253, 253, 256], "L": [10, 14, 14, 32, 32, 38, 38, 39, 40, 40, 42, 48, 61, 61, 61, 84, 84, 88, 114, 114, 122, 131, 131, 148, 196, 196, 225, 242, 242, 289]}, "dispersion_cm-1": {"(ζ, 0, 0)": {"ζ = 0": [-31, -31, -31, 0, 0, 0, 40, 40, 40, 40, 40, 51, 51, 51, 56, 89, 89, 89, 92, 92, 101, 145, 145, 194, 196, 196, 204, 254, 254, 290], "ζ = 1/2": [-31, 6, 6, 22, 22, 38, 39, 39, 40, 41, 41, 53, 53, 53, 66, 85, 85, 90, 92, 92, 117, 135, 145, 178, 196, 196, 213, 254, 254, 275], "ζ = 1": [-30, 32, 32, 34, 34, 36, 39, 39, 41, 41, 50, 54, 56, 56, 58, 80, 80, 91, 93, 93, 94, 146, 170, 189, 194, 195, 195, 253, 253, 256]}, "(ζ, ζ, 0)": {"ζ = 0": [-31, -31, -31, 0, 0, 0, 40, 40, 40, 40, 40, 51, 51, 51, 56, 89, 89, 89, 92, 92, 101, 145, 145, 194, 196, 196, 204, 254, 254, 290], "ζ = 1/2": [-6, 12, 13, 30, 33, 38, 38, 40, 41, 41, 45, 50, 54, 58, 62, 85, 86, 86, 94, 114, 119, 131, 139, 165, 195, 196, 219, 242, 254, 279], "ζ = 1": [-30, 32, 32, 34, 34, 36, 39, 39, 41, 41, 50, 54, 56, 56, 58, 80, 80, 91, 93, 93, 94, 146, 170, 189, 194, 195, 195, 253, 253, 256]}, "(ζ, ζ, ζ)": {"ζ = 0": [-31, -31, -31, 0, 0, 0, 40, 40, 40, 40, 40, 51, 51, 51, 56, 89, 89, 89, 92, 92, 101, 145, 145, 194, 196, 196, 204, 254, 254, 290], "ζ = 1/4*": [-23, -21, -21, 23, 23, 34, 39, 39, 41, 41, 41, 48, 55, 55, 58, 87, 87, 89, 100, 100, 107, 141, 141, 170, 195, 195, 218, 248, 248, 289], "ζ = 1/2": [10, 14, 14, 32, 32, 38, 38, 39, 40, 40, 42, 48, 61, 61, 61, 84, 84, 88, 114, 114, 122, 131, 131, 148, 196, 196, 225, 242, 242, 289]}}, "density_of_states": {"bin_width_cm-1": 20, "percent_of_modes": [3, 20, 21, 2, 14, 6, 3, 4, 3, 7, 3, 1, 7, 2, 1], "percent_imaginary": 4.2}, "mean_frequency_cm-1": null, "zero_point_energy_meV_per_atom": null, "vibrational_entropy_J_per_K_mol_atoms": null, "isochoric_heat_capacity_J_per_K_mol_atoms": null}, "ground_state": {"method": "r²SCAN+rVV10", "program": "our DFT code", "energy_above_hull_meV_per_atom": 11, "magnetic_order": "none"}, "notes_on_the_results": {"notes": ["There are imaginary modes at 4 of the 6 wavevectors that were calculated. The lowest calculated mode is 31i cm⁻¹ at Γ. It has 100% of its kinetic energy on Br. Br moves furthest. So the crystal would distort at 0 K, unless zero-point motion prevents it. Heat can make such a structure stable, which harmonic phonons can't show.", "The sums over the modes don't count as values, since they need every mode to be real. With every imaginary mode, which is 4.2% of all, taken as a real one of the same size, the sums over the zone give a mean frequency of 100 cm⁻¹, a zero-point energy of 18.5 meV per atom, and at 298 K an entropy of 51.5 and a heat capacity of 24.2 J/(K·mol of atoms). The lowest gap in the spectrum runs from 66 to 80 cm⁻¹.", "The remaining notes are on the crystal's structure and ground state.", "The crystal lies 11 meV per atom above another structure of this formula, one from OQMD in space group P2_1/c."]}, "run_times": {"this_property": ["Our DFT code, r²SCAN+rVV10 single point (10 atoms, 4×4×4 k-mesh): 8 s on 4 vCPUs (Intel Xeon).", "Our DFT code, r²SCAN+rVV10 single point, 24 runs: from 6 s (10 atoms, 4×4×4 k-mesh) to 53 s (40 atoms, 16 k-points) on 16 vCPUs (Intel Xeon), summing to 10 min.", "Our DFT code, r²SCAN DFPT permittivity and Born charges with their ground state (10 atoms, 3×3×3 k-mesh, further k-points of its own for the field's response): 20 s on 4 vCPUs (Intel Xeon).", "phonopy, phonon spectrum and thermal properties from given force constants (10 atoms): 2 s on 4 vCPUs (AMD EPYC).", "phonopy, phonon density of states from given force constants (10 atoms): 2 s on 4 vCPUs (AMD EPYC).", "phonopy, phonon dispersion from given force constants (10 atoms): 2 s on 4 vCPUs (AMD EPYC).", "Together these used 2.8 vCPU-hours."]}}